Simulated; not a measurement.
{"property": "hyperfine couplings of a paramagnetic defect, as ESR and ENDOR would see them", "host": "wurtzite GaN", "formula": "GaN", "defect": "Al on a site of Ga next to a vacancy of Ga", "symbol": "Al_Ga–v_Ga", "charge": -1, "spin_S": "1", "method": "Every coupling is calculated by DFT, and not measured, in the plane-wave PAW program VASP 6.6.1 (a patched build), with the tensors as in Szász, Hornos, Marsman and Gali (Phys. Rev. B 88, 075202). Each is under its method's name: the screened hybrid HSE06; DD-PBE0, an unscreened hybrid with a share of 1/ε∞ = 0.184 of exact exchange (with ε∞ from r²SCAN in our DFT code); the meta-GGA r²SCAN; or the GGA PBEsol. With less exact exchange a trapped carrier tends to spread further. The cell has 156 sites, on r²SCAN's lattice from our DFT code, with the Γ point alone, a cutoff of 405 eV and the PAW files Al_GW, Ga_d_GW and N. The starting structure and the spin came from an earlier search over sites, shapes and spins, in r²SCAN and HSE06 in our DFT code. HSE06 relaxed it at that spin, aiming at forces under 0.05 eV/Å. Each method was then made self-consistent at that one structure and spin, from HSE06's orbitals. To show the one k-point's error, which is probably smaller in the hybrids, PBEsol was also run on a 2×2×2 Monkhorst–Pack mesh. The contact term includes VASP's perturbative term for the core's polarisation at N, which VASP finds with a GGA's potential in every method. It leaves out the frozen core's polarisation at Al and Ga. No zero-field splitting is given, since this method can't give one for spins on heavier atoms or on separate anions. The calculation is scalar-relativistic, with no spin–orbit coupling, and so has no g shift and no orbital term. It has no vibrations either. Nuclear spins, moments and abundances are from EasySpin's table, after Stone (IAEA INDC(NDS)-0658 and 0650).", "lab_check": "For nuclei other than transition-metal guests' own, the method passed its check against 73 measured couplings of 45 centres: HSE06's median error in a coupling's size was 7%, with 65 within 30%. DD-PBE0's was 7%, r²SCAN's 10% and PBEsol's 19%. HSE06's median error in 16 measured quadrupole couplings' sizes was 8%, and 58 of 71 centres had the point group of their source's model. Signs weren't checked, and many of the measured values were read from abstracts or from others' tables. Another 8 measured centres have no finished calculation.", "known_error": "In tests in HSE06 on a few centres, the largest coupling of the atom with the most spin changed by up to 7% in a cell twice as large (5 centres, in SiC, AlN, Si₃N₄ and HfO₂), by up to 3% with a higher cutoff and finer grids (9 centres), and by under 1% when relaxed further (10). In the first two of those tests, weaker couplings changed by up to 11% and 6%. All of those were at the Γ point. For five more centres in smaller cells of InGaZnO₄, In₂O₃ and ZnO, three of them at a mean-value point, the higher cutoff and finer grids changed none by over 4%. In narrower gaps the spin reaches further, and the errors are larger: for Se⁺ in Si, in PBEsol, 512 sites on a mesh changed the nearest Si's coupling by about 20%, and a weaker one by over a factor of two. Each PAW file was tested on a few small radicals or free ions, against all-electron X2C in PySCF in the same functional, with the coupling's operator by our own code. Each isotope below has VASP's error in a for the worst test with s-like spin, and for the worst with pure p or d spin, whose a comes from polarisation alone, where there was such a test. Those errors are percentages of the all-electron HSE06 value, and a positive one lies on the side away from zero. With p or d spin, much of r²SCAN's and PBEsol's difference from HSE06 in a is this error in the core's treatment, so b and the atoms' spins compare the functionals more fairly. The field gradients weren't tested in that way. Quadrupole couplings of B, Zn, Ga, Ge and In may be somewhat off. Searching 61 defects again, with three times the random moves, found a lower state at 7 of their 183 stable charges (4%).", "definitions": "Couplings are for H = S·A·I, with the state's whole spin S, and include the sign of the isotope's magnetic moment. The isotropic part a is the contact term. The axial part b is half of the dipolar principal value of largest size, so an axial tensor has a + 2b along its axis and a − b across it. At g = 2, 28.0 MHz splits a line by 1 mT. Vzz is the electric field gradient's principal value of largest size, and η is |Vxx − Vyy|/|Vzz|. In the methods other than HSE06, b and Vzz are from the principal values whose axes lie nearest to HSE06's. An atom's spin is the net spin, in electrons, of all the space that is nearer to it than to any other atom, so a vacancy's is shared among its neighbours. The parts by angular momentum are those within its PAW sphere, which misses much of a diffuse orbital and can take in some of a neighbour's. Places are in Å from the defect's middle. They and the axes are in the Cartesian frame of the primitive cell below. A small v is a vacancy.", "notes": ["The quadrupole coupling of Al may be somewhat too small, through its PAW file."], "structure_in_HSE06": {"in_words": "One Al lies on a 4-fold site of Ga, with 4 N at 1.80 to 1.92 Å. A 4-fold site of Ga is empty, 3.18 Å from the Al.", "atoms_as_element_x_y_z_spin": ["Al -0.79 1.38 -0.01 0.00", "N 0.73 0.62 -0.64 0.06", "N -2.37 0.50 -0.62 0.00", "N -0.83 3.20 -0.61 0.00", "N -0.82 1.39 1.91 0.00", "N 2.47 -2.38 -0.65 0.07", "N -1.02 -2.42 -0.71 0.84", "N 0.78 -1.38 2.22 0.83"]}, "spin_on_all_atoms_by_element": {"HSE06": {"Al": 0.0, "Ga": -0.03, "N": 2.03}, "DD-PBE0": {"Al": 0.0, "Ga": -0.02, "N": 2.02}, "r²SCAN": {"Al": 0.0, "Ga": -0.04, "N": 2.04}, "PBEsol": {"Al": 0.0, "Ga": 0.01, "N": 1.99}, "PBEsol on the mesh": {"Al": 0.0, "Ga": 0.01, "N": 1.99}}, "isotopes": {"²⁷Al": {"I": "5/2", "γ/2π_MHz/T": 11.103, "Q_barn": 0.1466, "natural_abundance_percent": 100.0, "tests_on_radicals": {"with s-like spin": {"all_electron_a_in_HSE06_MHz": 640, "VASP's_error_percent": {"HSE06": -1, "r²SCAN": -5, "PBEsol": 0}}, "with pure p spin": {"all_electron_a_in_HSE06_MHz": -118, "VASP's_error_percent": {"HSE06": 4, "r²SCAN": 11, "PBEsol": -4}}, "VASP's_error_in_b_in_HSE06_percent": 0}}, "¹⁴N": {"I": "1", "γ/2π_MHz/T": 3.078, "Q_barn": 0.02044, "natural_abundance_percent": 99.632, "tests_on_radicals": {"with s-like spin": {"all_electron_a_in_HSE06_MHz": 127, "VASP's_error_percent": {"HSE06": 2, "r²SCAN": 13, "PBEsol": 5}}, "with pure p spin": {"all_electron_a_in_HSE06_MHz": 26.2, "VASP's_error_percent": {"HSE06": 6, "r²SCAN": 67, "PBEsol": 22}}, "VASP's_error_in_b_in_HSE06_percent": 3}}, "⁶⁹Ga": {"I": "3/2", "γ/2π_MHz/T": 10.248, "Q_barn": 0.171, "natural_abundance_percent": 60.108, "tests_on_radicals": {"with s-like spin": {"all_electron_a_in_HSE06_MHz": 1783, "VASP's_error_percent": {"HSE06": -1, "r²SCAN": -3, "PBEsol": 0}}, "with pure p spin": {"all_electron_a_in_HSE06_MHz": -310, "VASP's_error_percent": {"HSE06": 22, "r²SCAN": 31, "PBEsol": 5}}, "VASP's_error_in_b_in_HSE06_percent": -2}}}, "about_the_shells": "No symmetry was imposed on the runs. The approximate point group has those of the crystal's operations that keep the nearby atoms within 0.07 Å (0.2 Å in a flexible network, if its bonds match), and the main spins and their couplings within 15%, in HSE06 or on a mesh if one was run. Spins and tensors are averaged over it, since the supercell and its k-point often have less symmetry than the defect. Where they split like nuclei by more than that, the group found is too low. A shell is the nuclei of one element that lie about as far from the defect's middle and whose principal values match within about 5% of the largest, by symmetry or by chance. Its values are their mean, and its place, neighbours and axis are those of one of them. Only the defect's own atoms, those with the most spin and the most strongly coupled are given, and none that lies nearly as close to the defect's image in the next cell. The values are for one frozen structure, whose spin can be gathered on fewer atoms than ESR finds. A real centre that hops or tunnels between like distortions shows their average, and one on another of the host's sites may differ.", "approximate_point_group": "C1", "shells": [{"nucleus": "²⁷Al", "count": 1, "role": "the defect's own", "place_Å": "-0.79 1.38 -0.01", "from_the_nearest_atom_with_the_most_spin_Å": 3.87, "neighbours": "4 N at 1.80 to 1.92 Å", "spin_on_each_atom": {"HSE06": -0.002, "DD-PBE0": -0.001, "r²SCAN": -0.001, "PBEsol": 0.0, "PBEsol on the mesh": 0.0}, "spin_in_its_sphere_in_HSE06": {"p": -0.001}, "isotropic_a_MHz": {"HSE06": -1.67, "DD-PBE0": -1.95, "r²SCAN": -2.62, "PBEsol": -3.05, "PBEsol on the mesh": -3.09}, "axial_b_MHz": {"HSE06": 0.2, "DD-PBE0": 0.2, "r²SCAN": 0.19, "PBEsol": 0.17, "PBEsol on the mesh": 0.16}, "principal_values_in_HSE06_MHz": [-1.92, -1.82, -1.26], "axis_of_b_in_HSE06": "-0.29 0.94 -0.16", "quadrupole_coupling_eQVzz/h_MHz": {"HSE06": -8.49, "DD-PBE0": -8.36, "r²SCAN": -8.02, "PBEsol": -7.84, "PBEsol on the mesh": -7.8}, "η_in_HSE06": 0.19}, {"nucleus": "¹⁴N", "count": 2, "role": "the one with the most spin in HSE06", "place_Å": "-1.02 -2.42 -0.71", "neighbours": "3 Ga at 1.92 to 1.93 Å", "spin_on_each_atom": {"HSE06": 0.836, "DD-PBE0": 0.802, "r²SCAN": 0.774, "PBEsol": 0.64, "PBEsol on the mesh": 0.643}, "spin_in_its_sphere_in_HSE06": {"s": 0.024, "p": 0.535}, "isotropic_a_MHz": {"HSE06": 18.7, "DD-PBE0": 17.0, "r²SCAN": 29.8, "PBEsol": 12.4, "PBEsol on the mesh": 12.4}, "core's_part_of_a_in_HSE06_MHz": -19.5, "axial_b_MHz": {"HSE06": 19.1, "DD-PBE0": 18.5, "r²SCAN": 18.0, "PBEsol": 14.5, "PBEsol on the mesh": 14.6}, "principal_values_in_HSE06_MHz": [56.8, -0.5, -0.3], "axis_of_b_in_HSE06": "0.82 0.47 0.31", "quadrupole_coupling_eQVzz/h_MHz": {"HSE06": 4.08, "DD-PBE0": 3.82, "r²SCAN": 3.53, "PBEsol": 2.36, "PBEsol on the mesh": 2.38}, "η_in_HSE06": 0.02}, {"nucleus": "⁶⁹Ga", "count": 1, "place_Å": "-2.41 -1.32 0.02", "from_the_nearest_atom_with_the_most_spin_Å": 1.92, "neighbours": "4 N at 1.92 to 1.96 Å", "spin_on_each_atom": {"HSE06": -0.005, "DD-PBE0": -0.004, "r²SCAN": -0.006, "PBEsol": -0.002, "PBEsol on the mesh": -0.002}, "spin_in_its_sphere_in_HSE06": {"s": -0.006, "p": -0.011, "d": 0.009}, "isotropic_a_MHz": {"HSE06": -51.4, "DD-PBE0": -48.8, "r²SCAN": -51.4, "PBEsol": -40.7, "PBEsol on the mesh": -40.1}, "axial_b_MHz": {"HSE06": 0.51, "DD-PBE0": 0.45, "r²SCAN": 0.52, "PBEsol": 0.63, "PBEsol on the mesh": 0.58}, "principal_values_in_HSE06_MHz": [-52.3, -51.6, -50.4], "axis_of_b_in_HSE06": "0.23 0.81 0.53", "quadrupole_coupling_eQVzz/h_MHz": {"HSE06": 11.5, "DD-PBE0": 11.4, "r²SCAN": 11.1, "PBEsol": 11.1, "PBEsol on the mesh": 11.0}, "η_in_HSE06": 0.73}, {"nucleus": "⁶⁹Ga", "count": 1, "place_Å": "-0.78 -4.18 0.02", "from_the_nearest_atom_with_the_most_spin_Å": 1.92, "neighbours": "4 N at 1.92 to 1.96 Å", "spin_on_each_atom": {"HSE06": -0.004, "DD-PBE0": -0.004, "r²SCAN": -0.006, "PBEsol": -0.002, "PBEsol on the mesh": -0.002}, "spin_in_its_sphere_in_HSE06": {"s": -0.006, "p": -0.011, "d": 0.009}, "isotropic_a_MHz": {"HSE06": -51.3, "DD-PBE0": -48.8, "r²SCAN": -51.6, "PBEsol": -41.1, "PBEsol on the mesh": -39.9}, "axial_b_MHz": {"HSE06": 0.53, "DD-PBE0": 0.46, "r²SCAN": 0.52, "PBEsol": 0.65, "PBEsol on the mesh": 0.09}, "principal_values_in_HSE06_MHz": [-52.2, -51.4, -50.2], "axis_of_b_in_HSE06": "0.81 -0.24 0.53", "quadrupole_coupling_eQVzz/h_MHz": {"HSE06": 11.4, "DD-PBE0": 11.3, "r²SCAN": 11.1, "PBEsol": 11.1, "PBEsol on the mesh": 10.9}, "η_in_HSE06": 0.77}, {"nucleus": "⁶⁹Ga", "count": 1, "place_Å": "-0.85 -2.33 2.61", "from_the_nearest_atom_with_the_most_spin_Å": 1.92, "neighbours": "4 N at 1.92 to 1.96 Å", "spin_on_each_atom": {"HSE06": -0.004, "DD-PBE0": -0.003, "r²SCAN": -0.006, "PBEsol": -0.001, "PBEsol on the mesh": -0.001}, "spin_in_its_sphere_in_HSE06": {"s": -0.006, "p": -0.011, "d": 0.009}, "isotropic_a_MHz": {"HSE06": -49.9, "DD-PBE0": -47.1, "r²SCAN": -49.3, "PBEsol": -38.7, "PBEsol on the mesh": -38.2}, "axial_b_MHz": {"HSE06": 0.66, "DD-PBE0": 0.59, "r²SCAN": 0.64, "PBEsol": 0.64, "PBEsol on the mesh": 0.64}, "principal_values_in_HSE06_MHz": [-50.8, -50.2, -48.6], "axis_of_b_in_HSE06": "0.52 0.31 0.79", "quadrupole_coupling_eQVzz/h_MHz": {"HSE06": 10.9, "DD-PBE0": 10.8, "r²SCAN": 10.6, "PBEsol": 10.5, "PBEsol on the mesh": 10.5}, "η_in_HSE06": 0.07}, {"nucleus": "⁶⁹Ga", "count": 1, "place_Å": "-0.78 -2.29 -2.63", "from_the_nearest_atom_with_the_most_spin_Å": 1.93, "neighbours": "4 N at 1.92 to 1.95 Å", "spin_on_each_atom": {"HSE06": -0.003, "DD-PBE0": -0.003, "r²SCAN": -0.005, "PBEsol": 0.001, "PBEsol on the mesh": 0.0}, "spin_in_its_sphere_in_HSE06": {"s": -0.005, "p": -0.011, "d": 0.01}, "isotropic_a_MHz": {"HSE06": -48.0, "DD-PBE0": -45.6, "r²SCAN": -48.7, "PBEsol": -38.7, "PBEsol on the mesh": -38.5}, "axial_b_MHz": {"HSE06": 1.47, "DD-PBE0": 1.47, "r²SCAN": 1.46, "PBEsol": 1.62, "PBEsol on the mesh": 1.58}, "principal_values_in_HSE06_MHz": [-50.2, -48.7, -45.0], "axis_of_b_in_HSE06": "0.74 0.43 -0.52", "quadrupole_coupling_eQVzz/h_MHz": {"HSE06": -13.7, "DD-PBE0": -13.5, "r²SCAN": -13.0, "PBEsol": -12.6, "PBEsol on the mesh": -12.6}, "η_in_HSE06": 0.65}, {"nucleus": "⁶⁹Ga", "count": 1, "place_Å": "0.78 0.51 2.56", "from_the_nearest_atom_with_the_most_spin_Å": 1.93, "neighbours": "4 N at 1.93 to 1.98 Å", "spin_on_each_atom": {"HSE06": -0.006, "DD-PBE0": -0.005, "r²SCAN": -0.007, "PBEsol": -0.003, "PBEsol on the mesh": -0.002}, "spin_in_its_sphere_in_HSE06": {"s": -0.005, "p": -0.011, "d": 0.008}, "isotropic_a_MHz": {"HSE06": -47.8, "DD-PBE0": -45.1, "r²SCAN": -47.5, "PBEsol": -38.1, "PBEsol on the mesh": -37.8}, "axial_b_MHz": {"HSE06": 0.4, "DD-PBE0": 0.36, "r²SCAN": 0.46, "PBEsol": 0.54, "PBEsol on the mesh": 0.52}, "principal_values_in_HSE06_MHz": [-48.3, -48.0, -47.0], "axis_of_b_in_HSE06": "0.07 -0.48 0.87", "quadrupole_coupling_eQVzz/h_MHz": {"HSE06": 16.8, "DD-PBE0": 16.6, "r²SCAN": 16.4, "PBEsol": 15.9, "PBEsol on the mesh": 15.9}, "η_in_HSE06": 0.16}, {"nucleus": "¹⁴N", "count": 1, "place_Å": "2.47 -2.38 -0.65", "from_the_nearest_atom_with_the_most_spin_Å": 3.47, "neighbours": "3 Ga at 1.86 to 1.87 Å", "spin_on_each_atom": {"HSE06": 0.071, "DD-PBE0": 0.093, "r²SCAN": 0.118, "PBEsol": 0.181, "PBEsol on the mesh": 0.182}, "spin_in_its_sphere_in_HSE06": {"s": 0.004, "p": 0.051}, "isotropic_a_MHz": {"HSE06": 4.2, "DD-PBE0": 4.56, "r²SCAN": 6.46, "PBEsol": 5.56, "PBEsol on the mesh": 5.65}, "core's_part_of_a_in_HSE06_MHz": -1.85, "axial_b_MHz": {"HSE06": 1.8, "DD-PBE0": 2.29, "r²SCAN": 2.83, "PBEsol": 3.99, "PBEsol on the mesh": 4.02}, "principal_values_in_HSE06_MHz": [7.79, 2.52, 2.27], "axis_of_b_in_HSE06": "0.85 -0.33 -0.40", "quadrupole_coupling_eQVzz/h_MHz": {"HSE06": -1.77, "DD-PBE0": -1.61, "r²SCAN": -1.41, "PBEsol": -1.0, "PBEsol on the mesh": -0.98}, "η_in_HSE06": 0.09}], "agreement_between_methods": {"about": "Each is against HSE06. The overlap is 1 − Σ|s − s′|/Σ(|s| + |s′|) over all atoms, and is 1 where their spins are the same. The counts and the mean are over the shells above that have a principal value of 5 MHz or more in HSE06, and the mean is of the changes' sizes, in the principal value whose axis lies nearest to that of HSE06's largest.", "DD-PBE0": {"overlap_of_the_atoms'_spins": 0.97, "shells_with_the_same_sign_of_a": "7 of 7", "same_strongest_shell": true, "mean_change_in_the_largest_principal_value_percent": 7}, "r²SCAN": {"overlap_of_the_atoms'_spins": 0.94, "shells_with_the_same_sign_of_a": "7 of 7", "same_strongest_shell": true, "mean_change_in_the_largest_principal_value_percent": 11}, "PBEsol": {"overlap_of_the_atoms'_spins": 0.81, "shells_with_the_same_sign_of_a": "7 of 7", "same_strongest_shell": false, "mean_change_in_the_largest_principal_value_percent": 28}}, "host_crystal": {"space_group": "P6_3mc", "primitive_cell_Å": ["3.1839 0.0000 0.0000", "-1.5920 2.7574 0.0000", "0.0000 0.0000 5.1846"], "supercell_matrix": [[3, -1, 1], [-2, -3, 2], [1, -2, -2]], "nearest_image_Å": 12.6}, "run_times": ["a rough start in PBEsol or PBEsol+U, an HSE06 relaxation, and the couplings in HSE06 and then in the three other methods, and in PBEsol on a mesh, in VASP (155 atoms): 7,444 s on 32 vCPUs (AMD EPYC)."]}